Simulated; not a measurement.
{"formula": "SbPO4", "space_group": "P2_1/m", "property": "point defect", "of": {"defect": "Sb vacancy"}, "method": {"name": "r²SCAN+rVV10 supercell at one k-point, searched from several starting structures in PBEsol, corrected for its size, and set against HSE06's band edges", "program": "VASP 6.6.1, with our DFT code for the band edges and the permittivity, and pydefect 0.10.1 for the correction", "known_error": "This sort of defect wasn't checked systematically, but donors' levels deeper than 0.1 eV were 0.4 eV from measured ones on average, and anion vacancies' 0.6 eV; formation energies were 0.5 eV off for Schottky and Frenkel pairs, nearly all in halides, and a like calculation of neutral oxygen vacancies was 0.8 eV off."}, "notes": ["Charges from +1 to −3 were calculated, in a supercell of 48 atoms whose images lie 9.5 Å apart. There, at one mean-value k-point, away from Γ, VASP relaxed 25 defect structures with PBEsol, and then, with r²SCAN+rVV10, the best at each charge that the defect held. A relaxation stops, often at its first step in the second functional, once it is predicted to gain under 4 meV more in the first or 8 meV in the second, and that gain is counted. One that runs out of steps may have up to 50 meV left. The size correction (after Kumagai and Oba) uses a static permittivity of 6 to 33 by axis.", "Only the nearest neighbours are listed, so longer bonds may be left out.", "The remaining notes are on the crystal's structure and ground state.", "The gap in r²SCAN+rVV10 is typically 20 to 30% too narrow, by our tests."], "caution": "Some of these results are doubtful; see the notes after them.", "values": {"stable_charges": null, "transition_levels": null, "formation_energy_with_fermi_level_at_valence_band_top_eV": null, "formation_energy_with_fermi_level_in_mid_gap_eV": null}, "structure": {"cell": {"a": 4.728, "b": 6.761, "c": 5.069, "beta": 94.91}, "sites": [["Sb", "2e", 0.2044, 0.25, 0.1733], ["P", "2e", 0.7227, 0.25, 0.6083], ["O", "2e", 0.3948, 0.25, 0.5523], ["O", "2e", 0.8277, 0.25, 0.3251], ["O", "4f", 0.1758, 0.5698, 0.2301]], "relaxed_in": "r²SCAN+rVV10", "starting_structure": "a calculated one from the Materials Project"}, "ground_state": {"method": "r²SCAN+rVV10", "program": "our DFT code", "energy_above_hull_meV_per_atom": 0, "magnetic_order": "none"}, "notes_on_the_results": {"notes": ["The band edges are HSE06's, by our DFT code, 5.5 eV apart. Aligned by the mean electrostatic potential, HSE06's valence-band top lies 0.52 eV below r²SCAN+rVV10's, and its conduction-band bottom 0.38 eV above r²SCAN+rVV10's, whose gap is 4.56 eV with the supercell's settings. These values leave out spin–orbit coupling, which narrows the ground state's gap by 0.03 eV. Unless it is said below, a deep level stays put while those edges move, so its depth changes by that edge's shift.", "The defect's levels aren't settled, since at a charge of +1 and −1 the whole cell rearranged. Started from the same rearrangement, the perfect supercell gains nothing that matters in PBEsol, so the rearrangement is the defect's own, and reaches too far for this cell.", "The study goes on without counting those runs of the defect, so none of the numbers below is settled. As the Fermi level rises through the gap, the defect's charge goes from 0 to −1, then −2, then −3. (0/−1) isn't settled: at a charge of 0, its hole might trap itself in so polar a crystal, and no distortion that would trap it was calculated. (−1/−2) isn't settled: it comes out 1.25 eV above the valence-band top and 4.21 eV below the conduction-band bottom, but would move towards the trapped hole's level by as much as that one is too deep. The crossing (−1/−3) doesn't depend on that, and lies 1.93 eV above the valence-band top. (−2/−3) lies 2.60 eV above the valence-band top and 2.86 eV below the conduction-band bottom: its hole traps itself on a single O (one with 1 P and 1 Sb neighbours). That comes from the closed shell's own orbital, counted from the band edge, which avoids the self-interaction that spreads such a carrier. This level moves with that edge, so HSE06's shift is no part of its depth. It isn't known whether the defect can turn positive.", "At a charge of −3, its 4 nearest O (at first 2.00 to 2.19 Å away) move by 0.1 to 0.6 Å outwards. At a charge of −1, one O atom nearby moves 1.1 Å, and then has 1 O at 1.48 Å and 1 P at 1.63 Å, while 2 other O atoms move 0.6 to 1.0 Å. At a charge of −2 the defect has the trapped hole. 66% of its orbital is on one O, with 25% in all on two more O nearby. The first O's bond to P, of 1.50 Å, lengthens by 0.05 Å, and its bond to Sb, of 2.52 Å, lengthens by 0.90 Å. The angle between those two bonds closes from 110° to 87°. Two other bonds of 2.14 to 2.31 Å, each between one O and one Sb, lengthen by between 0.29 and 0.50 Å.", "Formation energy, not settled: 2.04 eV with the Fermi level in mid-gap (6.30 eV or less at the valence-band top and −6.15 eV at the conduction-band bottom), under the conditions of growth that favour the defect most, with a chemical potential, counted from the element at 0 K, of −2.33 eV for Sb, in equilibrium with solid SbP₂O₇ from the Materials Project and solid SbO(PO₄) from the Materials Project. Under the conditions that favour it least, it costs 2.33 eV more. Where the energy is below zero, the defect would form until it had moved the Fermi level.", "At a charge of −2 the defect can capture an electron from the conduction-band bottom, which frees 2.86 eV. Its luminescence isn't settled, since its levels aren't, so these numbers are only for information. The atoms then move, by 6.9 amu^½ Å in mass-weighted distance, and give 1.55 eV to phonons, so the emission peaks at 1.31 eV. Of that relaxation, 0.37 eV is the correction for the cell's size, mostly for the ions' polarisation beyond it. The motion and its forces are only those within the cell. By the forces that set off that motion, the phonons' mean energy is 77 meV, and so the Huang–Rhys factor is 20. That makes the band 0.81 eV wide at half its height in the cold, and 0.86 eV at 300 K. The two states' parabolas cross 0.28 eV up, which is the classical barrier to capture without light. Any error in HSE06's gap passes into these energies.", "At a charge of +1, 0 and −1 at least one starting structure didn't settle, or rearranged the whole cell, and is left out. At a charge of −1 or above, the vacancy's holes can bond the anions around it in many ways. So further starting structures brought those anions together, or moved one towards the empty site. The most promising new structures, if any, were also relaxed in r²SCAN+rVV10, and count where it finds them clearly lower. A still lower one isn't ruled out.", "These further numbers aren't settled. A state at a charge of 0 isn't counted, since this method can't put a further, loosely held hole on the same footing as the trapped first one. States at a charge of +1 and −1 aren't counted, since the whole cell rearranged. If they are counted, then by r²SCAN+rVV10's own states, at +1, 0, −1, −2 and −3, without the trapped one, (0/−1) lies 0.95 eV inside the valence band, (+1/−1) lies 0.09 eV above the valence-band top and (−1/−3) lies 2.59 eV below the conduction-band bottom. The formation energy in mid-gap is then 1.77 eV, under the conditions of growth that favour the defect most."]}, "run_times": {"this_property": ["Our DFT code, r²SCAN single point, 2 runs (12 atoms): 7 s (60 k-points) and 16 s (240 k-points) on 4 vCPUs (AMD EPYC).", "Our DFT code, r²SCAN single point with band energies (12 atoms, 60 k-points, bands at 128 k-points): 8 s on 16 vCPUs (AMD EPYC).", "Our DFT code, r²SCAN single point with band energies, 2 runs (12 atoms): 8 s (108 k-points, bands at 4 k-points) and 10 s (60 k-points, bands at 29 k-points) on 4 vCPUs (AMD EPYC).", "Our DFT code, HSE06 single point with band energies (12 atoms, 45 k-points, bands at 6 k-points): 54 s on 16 vCPUs (AMD EPYC).", "Our DFT code, r²SCAN DFPT Γ-point phonons, permittivity and Born charges with their ground state (12 atoms, 60 k-points, further k-points of its own for the field's response): 22 s on 16 vCPUs (AMD EPYC).", "pydefect, finite-size charge corrections, 37 runs: 2 to 3 s each on 4 vCPUs, summing to 82 s.", "Its runs, timed or not, include those on the perfect crystal, and any on an element, but not those behind its hull of competing phases."]}}